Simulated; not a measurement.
{"step": "Ru(cymene)(chd)* → Ru(cyclo[CH2CHCHCHCHCH])(cymene)* + H*", "covered_by": "O*, 8 in the cell, or 5.0 a nm²", "abbreviations": {"cymene": "p-cymene, C10H14", "chd": "1,3-cyclohexadiene, C6H8"}, "face": "Ru(0001)", "about": "Part of a network of reactions for the thermal atomic layer deposition of Ru on itself. The slab was cut from the crystal at rev-vdW-DF2's lattice (a = 2.711, c = 4.276 Å), and is 6.4 Å thick, with its lowest 50% of atoms held. In rev-vdW-DF2's tests of this slab with Cl, CO and an adatom, a finer k-mesh than the energies' moved an energy of adsorption by up to 0.01 eV (0.5%), a wider cell (where the site was the same) by 0.01 eV (0.6%), and more held layers by 0.07 eV (3.3%), where the percentages are of those energies' mean size.", "method": "Plane-wave PAW DFT in our DFT code. rev-vdW-DF2 made the structures and vibrations, from starts that learned potentials proposed, and r²SCAN+rVV10, optB88-vdW and RPBE are single points on those structures. optB88-vdW is close kin to rev-vdW-DF2, so their agreement shows little. RPBE has no dispersion, so it binds large fragments too weakly, to the slab and to each other. A star marks what is adsorbed. Energies are electronic, with no zero-point energy unless they say so. PET-MAD ran with D3 dispersion. The slab is Ru100, with its lowest 50 atoms held, in a cell of 1.59 nm² by 27.5 Å, with a dipole correction. Its k-mesh is 2×2 shifted for structures and 3×3 shifted for energies, which are extrapolated from a Gaussian smearing of 0.2 eV. Each energy had a search for lower electronic states. rev-vdW-DF2's also tested for a magnet, and the other methods have spin only where it found one. In a bond or a structure the slab's atoms are marked (s) and the layer's (l), and z is from the slab's highest atom under the layer alone. Atoms count as bonded within 1.22 times the sum of their covalent radii plus 0.1 Å, and hollows of different stacking aren't told apart. Wavenumbers are with the slab held still, so by the reduced mass the stretch of a bond to one of its atoms is too low, by up to about half where that atom is much the lighter. The layer is held still too, so the stretch of a heavy atom's bond to one of its light atoms can be several times too low. The layer's copies are spectators, and whatever the equation names is added to them. Every structure has that same count, which stay whole on the slab but are arranged anew, and its energy is taken against the layer alone, as its own search arranged it, which needn't be the lowest way. What is added can squeeze the spectators into the rest of a small cell, which can cost more than on a wide face at this coverage. Only a metal atom that is added, bare or in a complex, may bond to spectators, and not if one of its ligands is their like. Any other bond to one counts as another species, and so as another step. Whether such a layer would form, or last at a process's temperature, isn't tested here. Each reactant and product is at its lowest found, in a cell of its own with the whole layer. But Ru(cymene)(chd)* was sought by landing the free molecule, so a lower form may lie behind a barrier. A path may pass through such a form, and the values still count from the given one.", "the_layer_alone_in_rev-vdW-DF2": {"copies_by_their_bonds": {"O to 3 Ru": 8}}, "search": "The learned potential PET-MAD began 18 scans and 40 guesses with the bonds half made, tried tops in 64 further arrangements of the spectators, and refined the lowest. DFT tried 3 of its lowest paths, and a lower one may exist. Moves between sites, of the spectators too, are taken to be faster than the step.", "known_errors": ["Against 15 barriers of small molecules on Ru, Rh, Ir and NiAl, derived from measurements (three are those of functionals that match molecular beams, one of them RPBE), the mean absolute error was 0.41 eV (46% of the mean size) in rev-vdW-DF2, 0.50 (55%) in r²SCAN+rVV10, 0.35 (39%) in optB88-vdW and 0.16 (18%) in RPBE. On average rev-vdW-DF2 put the 7 from the gas 0.56 eV (77%) too low, the 5 splittings on the surface 0.29 eV (31%) too low and the 3 recombinations 0.28 eV (22%) too high. In rev-vdW-DF2, 29 differences between them of over 0.2 eV (0.87 on average) were 58% off, and 86% had the right sign. So rev-vdW-DF2 missed our pass mark (0.2 eV and 25%, with differences under 50% off and 85% right in sign). RPBE met it. Trends between faces are barely tested. No measured case had a halogen, a precursor or a large ligand, or was on Mo or a silicide.", "In all 26 whole reactions that were checked against tabulated enthalpies (of metal halides, carbonyls and RuO₄), all four methods put the way from the gaseous precursor to the film too far uphill, by a mean 1.6 to 1.9 eV a molecule (47% to 57% of the mean size). Their spread doesn't show this error, and how it's shared among the steps is unknown.", "That check is of clean faces. Among spectators only two values were checked, water's binding among O on Ru and CO's barrier to burning among O on Rh (with 0.44 of a layer, against the measured 0.5), and the mean absolute error was 0.18 eV (20% of the mean size) in rev-vdW-DF2, 0.33 (37%) in r²SCAN+rVV10, 0.18 (21%) in optB88-vdW and 0.27 (30%) in RPBE. These are too few for a pass.", "A lower arrangement may exist. A fragment that is no step's reactant has seldom had such a start.", "Of 161 random states and tops on covered faces, a search twice as long from another seed found one lower by over 0.1 eV for 29 (18%), by 1.12 eV at most, and only a higher one for 25. It found one for 1 of the 2 that had none.", "In 14 random cases with no spin in the narrower cells, VASP's r²SCAN+rVV10 gave the saddles' heights over their two ends within 0.008 eV of this program's on average (1.0% of their mean size), and 0.04 eV at worst."], "outcome": "The top is a saddle that was converged on DFT's forces, with a negative curvature along its mode. DFT relaxations from its two sides gave the structures before and after it. Those could stop at 0.05 eV/Å, so either may be a shelf and no true minimum.", "top_above_the_reactants_eV": {"covered": {"rev-vdW-DF2": 0.86, "r²SCAN+rVV10": 0.83, "optB88-vdW": 1.0, "RPBE": 1.11, "range": "0.28 eV, 29% of their mean size (0.17 eV without RPBE)"}, "clean": {"rev-vdW-DF2": 0.79, "r²SCAN+rVV10": 0.9, "optB88-vdW": 0.75, "RPBE": 0.16}}, "top_above_the_free_molecule_eV": {"covered": {"rev-vdW-DF2": -0.63, "r²SCAN+rVV10": -0.98, "optB88-vdW": -0.69, "RPBE": 1.65, "range": "2.63 eV, 266% of their mean size (0.35 eV without RPBE)", "signs": "differ, but only by RPBE's"}, "clean": {"rev-vdW-DF2": -1.05, "r²SCAN+rVV10": -1.44, "optB88-vdW": -1.01, "RPBE": 1.2}}, "rise_of_the_top_from_the_clean_face_eV": {"rev-vdW-DF2": 0.42, "r²SCAN+rVV10": 0.46, "optB88-vdW": 0.32, "RPBE": 0.45, "range": "0.14 eV, 34% of their mean size (0.14 eV without RPBE)", "signs": "agree"}, "rates": {"about": "By transition-state theory, at kT/h over the highest in free energy of the top and the two sides, with no tunnelling, diffusion or count of equivalent paths. Where two fragments meet, a constant is per site, and is to be multiplied by both coverages. The adsorbate's atoms vibrate harmonically on a rigid slab, with imaginary modes and those under 50 cm⁻¹ raised to that, which understates the entropy of what is loosely bound. They leave out the layer's own vibrations and the entropy of its arrangements. The products apart have no energy here, so no rise to them is counted.", "°C": [200, 300, 400], "forward": {"rev-vdW-DF2_zero_point_change_to_the_top_eV": -0.18, "rev-vdW-DF2_prefactor_over_the_top_at_300_°C_per_s": "6.2e+12", "log10_rate_constant_per_s": {"rev-vdW-DF2": [5.5, 6.8, 7.8], "r²SCAN+rVV10": [5.7, 7.0, 8.0], "optB88-vdW": [3.9, 5.5, 6.7], "RPBE": [2.8, 4.6, 5.9], "range": [2.9, 2.4, 2.1], "range_without_RPBE": [1.8, 1.5, 1.3]}}, "from_the_gas": {"about": "Of an ideal gas that is trapped at every collision, and then either leaves or takes this step, on 15 sites a nm². It assumes a free way to where the path begins, which may be a ready hole in the layer, so the real chance may be orders of magnitude lower.", "collisions_per_site_and_s_at_10_Pa": [4500.0, 4100.0, 3800.0], "log10_chance_per_collision_if_the_way_in_is_free": {"rev-vdW-DF2": [0.0, 0.0, -0.3], "r²SCAN+rVV10": [0.0, 0.0, 0.0], "optB88-vdW": [0.0, 0.0, -0.1], "RPBE": [-22.0, -19.1, -17.0], "range": [22.0, 19.1, 17.0], "range_without_RPBE": [0.0, 0.0, 0.3]}}}, "in_rev-vdW-DF2": {"apart": {"Ru(cymene)(chd)*": "C to 1 Ru; H to 1 Ru"}, "along_the_path": {"before": {"eV_against_the_top_on_the_structures_mesh": -0.65, "parting_C35–H36_Å": 1.13, "bonded": "C to 1 Ru"}, "top": {"eV_against_the_top_on_the_structures_mesh": 0.0, "parting_C35–H36_Å": 1.6, "bonded": "C to 1 Ru (×2); H to 1 Ru"}, "after": {"eV_against_the_top_on_the_structures_mesh": -0.32, "parting_C35–H36_Å": 2.32, "bonded": "C to 1 Ru (×2); H to 3 Ru"}}, "at_the_top": {"bonds_to_the_slab_Å": {"C26–Ru(s)": [2.33], "C35–Ru(s)": [2.49], "H36–Ru(s)": [1.74]}, "own_bonds_Å": {"Ru1–C6": 2.24, "C2–C6": 1.5, "Ru1–C7": 2.18, "C6–C7": 1.43, "Ru1–C9": 2.19, "C7–C9": 1.43, "Ru1–C11": 2.3, "C9–C11": 1.43, "C11–C12": 1.52, "C12–C14": 1.53, "C12–C18": 1.54, "Ru1–C22": 2.24, "C11–C22": 1.42, "Ru1–C24": 2.23, "C6–C24": 1.42, "C22–C24": 1.43, "Ru1–C26": 2.12, "Ru1–C28": 2.13, "C26–C28": 1.45, "Ru1–C30": 2.2, "C28–C30": 1.43, "C30–C32": 1.51, "C32–C35": 1.53, "Ru1–C38": 2.25, "C26–C38": 1.46, "C35–C38": 1.46}, "bader_charge_e": 0.21, "bader_charges_e": {"Ru1": 0.65, "C2": 0.04, "C6": -0.05, "C7": -0.09, "C9": -0.08, "C11": -0.05, "C12": 0.07, "C14": 0.02, "C18": 0.02, "C22": -0.1, "C24": -0.09, "C26": -0.25, "C28": -0.1, "C30": -0.09, "C32": 0.06, "C35": -0.08, "C38": -0.14}, "work_function_eV": {"the_layer_alone": 5.69, "with_it": 3.97}, "wavenumbers_cm-1": "912i 24 39 44 54 61 70 91 98 113 139 146 162 191 206 215 233 245 262 292 314 325 335 358 374 379 414 428 439 462 472 499 509 556 565 612 622 644 680 794 801 813 825 834 845 862 876 877 890 902 905 911 944 945 949 955 970 992 1018 1030 1044 1051 1067 1093 1109 1116 1118 1141 1181 1183 1198 1250 1262 1263 1272 1291 1316 1337 1345 1354 1357 1367 1367 1373 1403 1426 1429 1431 1439 1439 1446 1459 1462 1475 1504 1592 2691 2847 2894 2925 2938 2941 2943 2966 2977 3003 3006 3017 3018 3024 3032 3035 3077 3078 3090 3092 3111", "to_the_nearest_spectators_Å": ["H39–O(l) 2.36", "H34–O(l) 2.47", "H21–O(l) 2.74"], "structure_Å": "Ru1 0.00 0.00 4.29; C2 0.99 -0.82 7.44; H3 2.04 -0.53 7.31; H4 0.72 -0.63 8.49; H5 0.89 -1.89 7.26; C6 0.10 -0.03 6.53; C7 -1.14 -0.57 6.06; H8 -1.42 -1.59 6.34; C9 -1.99 0.17 5.19; H10 -2.90 -0.29 4.82; C11 -1.67 1.51 4.79; C12 -2.61 2.29 3.89; H13 -2.61 1.78 2.90; C14 -2.17 3.74 3.66; H15 -2.89 4.23 2.98; H16 -1.18 3.82 3.20; H17 -2.17 4.30 4.61; C18 -4.05 2.25 4.41; H19 -4.44 1.23 4.52; H20 -4.12 2.75 5.40; H21 -4.71 2.79 3.71; C22 -0.40 2.00 5.20; H23 -0.06 2.97 4.84; C24 0.46 1.26 6.07; H25 1.43 1.68 6.35; C26 -0.03 -0.36 2.20; H27 -0.99 0.11 1.85; C28 -0.06 -1.62 2.91; H29 -0.95 -2.26 2.88; C30 1.07 -1.84 3.75; H31 0.99 -2.69 4.44; C32 2.47 -1.53 3.28; H33 3.13 -1.39 4.15; H34 2.88 -2.39 2.72; C35 2.48 -0.23 2.46; H36 3.34 -0.86 1.26; H37 3.29 0.46 2.71; C38 1.18 0.42 2.42; H39 1.16 1.51 2.23; Ru(s) -0.33 -0.26 -0.11; Ru(s) 2.37 -0.23 -0.03; O(l) -0.43 2.84 1.10; O(l) 3.77 -4.10 1.19; O(l) -5.70 2.94 1.16"}}, "notes": ["In RPBE the reactant lies above the free molecule at this structure, so barriers and rates from that state mean little there."], "doubts": ["The barrier to getting through the layer from the gas has no estimate here, and may be what limits this step."], "run_times": ["a search for a fragment's layers with the learned potential PET-MAD (137 atoms): 3,325 s on 16 vCPUs (AMD EPYC).", "anneals by molecular dynamics, and relaxations with a learned potential, and not DFT (108 atoms): 91 s on one shared H100.", "relaxations with a learned potential, and not DFT (108 atoms): 1 s on one shared H100.", "rev-vdW-DF2 relaxation of a slab in our DFT code, 4 runs (108 atoms): 76 to 169 s each on 16 vCPUs (AMD EPYC).", "rev-vdW-DF2 single point on a slab in our DFT code, with a search for lower electronic states, 4 runs (108 to 147 atoms): 48 to 2,628 s each on 16 vCPUs (AMD EPYC, Intel Xeon).", "a search for a fragment's poses with the learned potential PET-MAD (139 atoms): 688 s on 16 vCPUs (AMD EPYC).", "a search for a step's saddles with the learned potential PET-MAD, 2 runs (139 to 147 atoms): 2,861 to 2,993 s each on 16 vCPUs (AMD EPYC).", "a search for a fragment's poses among spectators with the learned potential PET-MAD (147 atoms): 598 s on 16 vCPUs (Intel Xeon).", "rev-vdW-DF2 search for a saddle and its ends in our DFT code, with the learned potential PET-MAD choosing the steps (147 atoms): 6,023 s on 16 vCPUs (Intel Xeon).", "r²SCAN+rVV10 single point on a slab in our DFT code, with a search for lower electronic states, 2 runs (108 to 147 atoms): 284 to 552 s each on 16 vCPUs (AMD EPYC).", "optB88-vdW single point on a slab in our DFT code, with a search for lower electronic states, 2 runs (108 to 147 atoms): 93 to 214 s each on 16 vCPUs (AMD EPYC).", "RPBE single point on a slab in our DFT code, with a search for lower electronic states, 2 runs (108 to 147 atoms): 75 to 110 s each on 16 vCPUs (AMD EPYC).", "rev-vdW-DF2 force constants of an adsorbate by finite differences in our DFT code, 7 runs (147 atoms): 1,335 to 3,515 s each on 16 vCPUs (AMD EPYC, Intel Xeon)."]}